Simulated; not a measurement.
{"formula": "Li2Nb2SeS3", "space_group": "P3m1", "property": "electric field gradients and quadrupole couplings", "method": {"name": "r²SCAN", "program": "dft", "known_error": "In our tests on 74 crystals, 83 quadrupole couplings of various elements lay typically 10% from the measured ones, and within 25% four times in five, though small ones can be far off."}, "notes": ["The gradients are for atoms at rest. Vzz is the tensor's principal value of largest size. A coupling is the size of eQVzz/h, for the isotope's tabulated quadrupole moment Q (Stone, IAEA, INDC(NDS)-0833, 2021). A site's number counts its element's sites in the structure's order."], "structure": {"cell": {"a": 3.406, "c": 13.083}, "sites": [["Li", "1a", 0, 0, 0], ["Li", "1a", 0, 0, 0.4902], ["Nb", "1a", 0, 0, 0.2431], ["Nb", "1a", 0, 0, 0.7324], ["Se", "1b", "1/3", "2/3", 0.8625], ["S", "1b", "1/3", "2/3", 0.6137], ["S", "1c", "2/3", "1/3", 0.1235], ["S", "1c", "2/3", "1/3", 0.3623]], "relaxed_in": "r²SCAN", "starting_structure": "a calculated one from the Open Quantum Materials Database"}, "values": {"sites": {"Li1": {"Vzz_1e21_V_per_m2": -0.044, "asymmetry": 0.0, "isotope": "7Li", "quadrupole_coupling_size_MHz": 0.042, "highest_NQR_line_MHz": 0.021}, "Li2": {"Vzz_1e21_V_per_m2": -0.047, "asymmetry": 0.0, "isotope": "7Li", "quadrupole_coupling_size_MHz": 0.045, "highest_NQR_line_MHz": 0.023}, "Nb1": {"Vzz_1e21_V_per_m2": -3.33, "asymmetry": 0.0, "Vzz_axis": "along c", "isotope": "93Nb", "quadrupole_coupling_size_MHz": 25.7, "highest_NQR_line_MHz": 4.29}, "Nb2": {"Vzz_1e21_V_per_m2": -2.83, "asymmetry": 0.0, "Vzz_axis": "along c", "isotope": "93Nb", "quadrupole_coupling_size_MHz": 21.9, "highest_NQR_line_MHz": 3.65}, "Se": {"Vzz_1e21_V_per_m2": -2.37, "asymmetry": 0.0}, "S1": {"Vzz_1e21_V_per_m2": -2.08, "asymmetry": 0.0, "isotope": "33S", "quadrupole_coupling_size_MHz": 3.49, "highest_NQR_line_MHz": 1.74}, "S2": {"Vzz_1e21_V_per_m2": -2.3, "asymmetry": 0.0, "isotope": "33S", "quadrupole_coupling_size_MHz": 3.86, "highest_NQR_line_MHz": 1.93}, "S3": {"Vzz_1e21_V_per_m2": -2.67, "asymmetry": 0.0, "isotope": "33S", "quadrupole_coupling_size_MHz": 4.48, "highest_NQR_line_MHz": 2.24}}}, "ground_state": {"method": "r²SCAN", "program": "dft", "energy_above_hull_meV_per_atom": 7, "magnetic_order": "none"}, "notes_on_the_results": {"notes": ["By Löwdin's projections, Nb1's d orbitals hold 4.20 electrons, and dxy + dx²−y² − (dxz + dyz)/2 − dz² is 0.00, with z along the axis of Vzz; Nb2's d orbitals hold 4.25 electrons, and dxy + dx²−y² − (dxz + dyz)/2 − dz² is +0.02, with z along the axis of Vzz. These counts move charge from anions to cations, so they compare only between sites with like neighbours, and to about 0.03 electron. A positive imbalance makes Vzz more positive, but uneven p orbitals, which aren't counted, often outweigh it.", "The remaining notes are on the crystal's structure and ground state.", "At its size, the gap in r²SCAN is typically 20 to 40% too narrow, by our tests, and can be under half the real one."]}, "run_times": {"this_property": ["r²SCAN single point with electric field gradients (8 atoms, 363 k-points): 12 s on 4 vCPUs (Intel Xeon).", "r²SCAN single point (8 atoms, 363 k-points): 14 s on 4 vCPUs (Intel Xeon).", "Together these used 1.7 vCPU-minutes."]}}